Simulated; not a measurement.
{"formula": "MgNi6Si4", "space_group": "P-6m2", "property": "optical response and colour of a metal", "method": {"name": "r²SCAN", "program": "dft", "known_error": "In our tests on 21 metals, its reflectance near 633 nm missed the measured one by 4 percentage points in the median, but by 19 to 28 in copper, TiN and AuAl₂, and in an earlier test by 38 in VN."}, "notes": ["The spectrum is that of independent particles, without local fields or spin–orbit coupling. The free electrons' damping isn't calculated, but taken as 0.1 eV. The transitions between bands are smeared by 0.1 eV, and their lifetimes, which would smooth peaks and dips, are left out.", "A reflectance is a flat surface's at normal incidence, and the colour is that of its mirror reflection in daylight. They and ε are means over polarisations. The film is free-standing and has that mean ε, and the sunlight is AM1.5G. The sphere is far smaller than the wavelength, and a value for a range is a mean over photon energy. The dip is the lowest clear local minimum from 390 to 750 nm, and its place is only rough.", "The lowest plasmon is taken as the first energy at which ε₁ rises through zero with an ε₂ under 2, or under 5 if that zero is sharp. The strongest peak of energy loss can lie far higher. Over 8 eV ε₁ often grazes zero, so the plasmon can be many eV wide, and another zero could have counted. Its energy hasn't been tested against measurement."], "values": {"unscreened_plasma_energy_of_free_electrons_eV": 3.92, "least_unscreened_plasma_energy_over_polarisations_eV": 3.66, "polarisation_of_plasmon_and_onset": "along c", "lowest_plasmon_eV": 19.0, "interband_onset_eV": null, "reflectance_percent": {"450 nm": 51, "550 nm": 51, "633 nm": 46, "650 nm": 47}, "permittivity_at_633_nm": {"ε1": 3.8, "ε2": 16}, "dip_in_reflectance": {"wavelength_nm": 630, "reflectance_percent": 46}, "interband_ε2": {"0.5 eV": 66, "0.75 eV": 56, "1 eV": 40, "1.25 eV": 24, "1.5 eV": 17, "2 eV": 16, "3 eV": 11, "5 eV": 9.2}, "colour_CIELAB": {"L*": 76, "a*": -5, "b*": -1, "C*": 5}, "sunlight_absorbed_by_an_opaque_piece_percent": 43, "daylight_through_a_10_nm_film_percent": 24, "width_of_hyperbolic_range_eV": 0.0, "absorption_of_a_small_sphere_in_water_um2_per_um3": {"400 to 700 nm": 16, "700 to 1350 nm": 6.8}, "mean_interband_ε2_from_800_to_2500_nm": 39}, "structure": {"cell": {"a": 6.597, "c": 3.512}, "sites": [["Mg", "1a", 0, 0, 0], ["Ni", "3j", 0.5349, 0.4651, 0], ["Ni", "3k", 0.202, 0.798, 0.5], ["Si", "1c", "1/3", "2/3", 0], ["Si", "3k", 0.8095, 0.1905, 0.5]], "relaxed_in": "r²SCAN", "starting_structure": "a calculated one from the Alexandria database"}, "ground_state": {"method": "r²SCAN", "program": "dft", "energy_above_hull_meV_per_atom": 24, "magnetic_order": "none"}, "notes_on_the_results": {"notes": ["The free electrons' plasma energy is 3.92 eV (3.7 across c and 4.4 along c). The plasmon is given for light polarised along c, where the crystal conducts best. That polarisation's ε₁ first rises through zero at 1.57 eV, but with an ε₂ of 12 that is too damped to count as a plasmon. The lowest zero that is sharp, or has little loss, is the plasmon at 19.00 eV.", "Up to 8 eV, the mean ε₂ of the transitions between bands has a local peak of 20 at 2.4 eV. For light polarised along c, the ε₂ of the transitions between bands is already over 1 at 0.3 eV, the lowest energy that is looked at, so no onset is given. A clear window, in which it stays under 1 just above the plasmon, is looked for only where the plasmon lies under 5 eV.", "The absorption of a small sphere of it in water has no strong, clear peak between 0.5 and 5 eV, but rises to 53 μm² per μm³ by 5 eV. The sphere's plasmon needs ε₁ near −3.5 and a small ε₂.", "From 3.67 eV to 4.02 eV, ε₁ is negative for one polarisation and positive for another, and that is the widest of several such stretches. But to count as hyperbolic it has to be larger in size than ε₂ in both, and no such range is 0.05 eV wide. Within that stretch it comes nearest at 3.78 eV, where ε is −0.49 + 11i across c and 0.56 + 12i along c."]}, "run_times": {"this_property": ["r²SCAN single point with independent-particle optics (11 atoms, 588 k-points, 73 empty bands, k·p interpolation between the k-points): 37 min on 4 vCPUs (AMD EPYC)."]}}